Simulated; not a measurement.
{"material": "amorphous SiO₂/largely crystalline HfO₂ with an oxide layer of 50% Dy and 50% Pa", "family": "dipole layers between amorphous silica and largely crystalline hafnia", "design": {"dopant": "Dy", "codopant": "Pa", "share": 50}, "added_cations_1e14_per_cm2": {"Dy": 3.63, "Pa": 3.63}, "method": "Learned potentials made this structure. NEP89 quenched the two films, and PET-MAD relaxed them, and then, with every mass set to 25 u, melted the middle of the stack at 5000 K, held it at 3200 K for 4.5 ps, cooled it to 1400 K in 9 ps and then to 100 K, and relaxed it. r²SCAN in our DFT code at 500 eV (PAW, Γ point, dipole correction) then relaxed it for up to 12 steps, towards 0.12 eV/Å. Atoms tagged 0 stayed where the potentials put them, and those tagged 2 moved as one body. The undoped stacks' and crystalline oxides' values were calculated beforehand in our DFT code, with the same PAW files. A threshold shift is the vacuum step of a blank, which is the same stack with a layer of HfO₂, less this stack's. The learned potential is poor for open 4f shells, so it melted Y in place of Dy, and only the DFT relaxation tells the two apart. There Dy is trivalent, with its 4f electrons held in the core, so their levels are left out of the gap.", "check_against_measurements": "This method missed its check: for six elements, differences between mean shifts were 0.32 V off, where 0.25 was allowed and predicting no change gives 0.44. That supports a large change's direction, and not its size. The other quantities are unchecked. Measured with Dy alone, in other stacks: about −0.25 V from a 1 nm cap, of which an unknown share reached the interface (Van Elshocht et al., Journal of Vacuum Science and Technology B 27, 209, 2009). No measured shift was compared for Pa.", "limits": "There is no silicon channel, gate metal or fixed charge, and the layer was put at the interface by hand. The potentials have no explicit long-range electrostatics. PET-MAD's energies favour large dipoles more than r²SCAN's do, so it probably exaggerates differences between layers. The slab's free faces can set its gap. The melt's height is fixed by an assumed volume for each oxide, which the added thickness mostly repeats.", "note": "This is one small glass. Its step scatters from glass to glass by 0.6 to 1.2 V, depending on the layer, so only the mean of many is a prediction. A state's shares are as our DFT code divides it among the atoms, and another division would give other shares.", "caution": "Some of these results are doubtful; see the notes after them.", "zero_of_the_shifts": "The blank only adds HfO₂ to HfO₂, which should shift nothing, yet its vacuum step lies 0.26 ± 0.05 V from that of the stack with no layer, for an unknown cause. So the zero of these shifts is unsure by about that much, and those from the blank were mostly more negative than the measured ones. This layer's mean shift is negative from the blank and positive from the stack with no layer, so the calculation doesn't show which way it moves a threshold.", "threshold_shift_of_all_cells_V": {"mean": -0.192, "standard_error": 0.068, "cells": 128, "mean_from_the_stack_with_no_layer": 0.073}, "r2SCAN": {"vacuum_step_hafnia_less_silica_eV": -1.995, "slab_gap_eV": 2.816, "highest_filled_state_shares": {"O": 0.96, "Si": 0.03, "Hf": 0.0, "Pa": 0.0, "Dy": 0.01}, "lowest_empty_state_shares": {"O": 0.1, "Si": 0.0, "Hf": 0.01, "Pa": 0.89, "Dy": 0.0}, "threshold_shift_V": 0.1, "largest_force_left_eV_per_angstrom": 0.071, "dopants": {"Dy": {"effective_coordination_number": 4.83, "oxygen_bond_angstrom": 2.226, "share_of_its_oxygens_on_Si": 0.52, "share_of_its_oxygens_on_Hf": 0.43}, "Pa": {"effective_coordination_number": 5.98, "oxygen_bond_angstrom": 2.215, "share_of_its_oxygens_on_Si": 0.19, "share_of_its_oxygens_on_Hf": 0.76}}, "Si_O_Si_bridges": 41, "oxygens_on_one_Si": 14, "O_O_bonds": 0}, "structure_from_the_learned_potentials": {"cell_angstrom": [10.5, 10.5, 30.0], "elements": "O O O O Si Si O Si Si Si Si O O Si O O O O Si O O O Si O O O Si Si O Si Si Si Si O O O O Si O O O Si O Si O O O O Si O O O O O O Si Si O Si O O O O O Si O O O O Si O O Hf O O O O O O O O O O O O O O Hf O Hf O Hf O O Hf O O O O O Hf Hf O Hf O O O O O Hf O Hf Hf Hf O Hf O Hf O Hf O O O O O O Hf Hf Hf O Hf O O O Hf Hf Hf O O O O Hf Hf O Pa O O Dy O O O O Dy O Dy O O Dy O Pa Pa O O O O Pa O O", "tags": "111001101011111101001001001001000101011101111011100000110100111010100101112111121122211222112212121121212222222112221212121211122212112121121112111111111111111111111111", "positions_angstrom": [[0.89, 6.552, 10.599], [2.801, 0.169, 14.913], [3.859, 6.734, 13.964], [1.158, 9.436, 7.511], [10.282, 9.322, 8.317], [6.688, 5.662, 12.786], [5.429, 4.772, 13.303], [3.871, 9.848, 6.825], [4.101, 5.118, 14.187], [7.702, 5.45, 6.777], [3.71, 0.25, 9.71], [4.174, 7.183, 11.31], [2.035, 8.135, 12.844], [10.038, 1.997, 13.78], [7.318, 9.711, 14.208], [0.235, 4.974, 13.111], [6.388, 6.367, 6.578], [1.692, 4.047, 11.202], [8.786, 3.986, 9.17], [4.925, 8.612, 6.655], [10.243, 4.55, 9.445], [4.45, 1.598, 9.147], [5.206, 7.167, 7.338], [10.224, 1.544, 10.426], [5.641, 7.363, 8.903], [8.546, 9.056, 5.737], [6.828, 10.378, 15.599], [4.771, 2.083, 7.634], [7.656, 3.997, 6.042], [1.133, 5.082, 10.065], [1.164, 9.407, 5.899], [3.706, 4.853, 8.234], [9.131, 0.048, 6.14], [4.712, 5.068, 9.534], [3.899, 6.18, 7.298], [8.215, 3.28, 10.507], [9.299, 10.493, 7.77], [9.344, 4.733, 13.923], [7.662, 0.662, 10.742], [6.864, 6.984, 13.7], [9.624, 7.906, 7.857], [0.72, 0.322, 10.787], [4.884, 1.126, 13.165], [8.718, 1.806, 11.029], [4.659, 10.007, 10.726], [0.422, 7.996, 5.491], [2.222, 0.621, 10.301], [6.5, 6.101, 11.211], [5.231, 6.453, 10.236], [3.931, 3.467, 7.402], [6.352, 2.299, 7.501], [4.395, 0.877, 6.59], [0.125, 0.099, 5.434], [2.744, 9.601, 5.641], [0.982, 2.456, 13.197], [1.483, 3.949, 12.782], [9.46, 7.758, 6.221], [0.527, 10.223, 12.247], [7.792, 2.586, 6.848], [8.871, 6.288, 6.001], [8.684, 2.954, 17.595], [8.067, 4.808, 12.934], [9.255, 5.933, 14.988], [8.246, 1.367, 5.858], [4.167, 0.044, 14.054], [8.867, 2.793, 8.059], [2.825, 4.314, 13.582], [2.251, 5.004, 8.932], [7.91, 5.144, 8.382], [3.59, 7.771, 12.738], [3.472, 9.816, 8.413], [0.094, 9.473, 9.905], [1.793, 5.906, 19.597], [3.059, 7.474, 18.989], [1.463, 9.517, 24.563], [8.308, 9.508, 20.913], [0.689, 10.22, 17.193], [8.198, 0.549, 18.778], [7.714, 6.522, 16.85], [6.706, 6.019, 24.566], [8.672, 2.594, 20.88], [8.379, 7.893, 18.949], [1.778, 7.766, 22.747], [9.521, 9.522, 24.514], [9.517, 6.026, 24.521], [5.435, 0.249, 18.229], [0.306, 6.143, 20.911], [5.558, 0.769, 24.135], [4.308, 4.276, 22.554], [8.15, 6.022, 23.044], [3.067, 9.395, 20.788], [4.826, 4.161, 20.401], [4.308, 0.769, 22.548], [7.034, 4.271, 22.751], [7.991, 7.833, 15.107], [7.033, 0.77, 22.75], [1.432, 7.377, 15.623], [4.264, 6.029, 24.512], [8.268, 6.022, 20.872], [5.667, 2.247, 20.129], [5.562, 4.27, 24.138], [4.39, 0.694, 20.377], [7.032, 7.771, 22.753], [7.119, 6.13, 18.923], [1.781, 0.769, 22.746], [9.56, 0.77, 22.56], [9.52, 2.52, 24.515], [6.707, 9.521, 24.566], [1.778, 4.273, 22.741], [2.896, 9.518, 23.03], [4.265, 9.522, 24.503], [9.454, 0.717, 20.419], [1.853, 9.238, 18.946], [0.315, 0.768, 24.141], [9.559, 4.273, 22.561], [5.558, 7.77, 24.139], [3.223, 2.494, 20.799], [0.316, 4.269, 24.142], [0.541, 7.551, 18.818], [0.313, 7.768, 24.145], [0.311, 9.596, 20.299], [1.462, 6.015, 24.565], [3.487, 4.586, 18.968], [1.463, 2.522, 24.558], [5.697, 6.015, 20.586], [5.639, 9.505, 20.498], [6.95, 9.374, 18.908], [2.898, 6.02, 23.033], [8.148, 9.521, 23.042], [4.265, 2.521, 24.502], [9.579, 4.417, 20.493], [6.707, 2.52, 24.562], [1.055, 2.654, 16.816], [0.247, 1.541, 19.139], [8.15, 2.52, 23.041], [9.69, 7.852, 20.464], [2.897, 2.522, 23.028], [3.187, 6.04, 21.025], [0.916, 3.997, 19.781], [9.56, 7.767, 22.56], [9.63, 8.342, 16.322], [4.532, 7.684, 20.424], [3.821, 0.31, 16.965], [4.307, 7.769, 22.55], [9.786, 1.42, 17.101], [6.232, 4.352, 18.754], [7.354, 1.278, 16.125], [6.23, 10.343, 12.048], [7.114, 9.166, 16.655], [9.118, 5.243, 18.67], [5.166, 10.431, 15.442], [2.894, 0.558, 18.872], [3.251, 6.719, 16.731], [9.684, 8.304, 13.83], [0.159, 8.049, 11.835], [4.184, 5.04, 15.777], [3.931, 2.301, 17.254], [6.579, 2.326, 18.019], [1.49, 5.513, 17.527], [2.222, 2.83, 18.477], [0.77, 9.208, 15.034], [2.989, 9.021, 17.115], [8.898, 1.843, 12.658], [4.411, 9.112, 13.271], [9.488, 3.285, 14.677], [9.98, 6.349, 17.066], [5.751, 7.669, 18.664], [10.166, 0.749, 14.814]]}, "structure_after_r2SCAN": {"cell_angstrom": [10.5, 10.5, 30.0], "elements": "O O O O Si Si O Si Si Si Si O O Si O O O O Si O O O Si O O O Si Si O Si Si Si Si O O O O Si O O O Si O Si O O O O Si O O O O O O Si Si O Si O O O O O Si O O O O Si O O Hf O O O O O O O O O O O O O O Hf O Hf O Hf O O Hf O O O O O Hf Hf O Hf O O O O O Hf O Hf Hf Hf O Hf O Hf O Hf O O O O O O Hf Hf Hf O Hf O O O Hf Hf Hf O O O O Hf Hf O Pa O O Dy O O O O Dy O Dy O O Dy O Pa Pa O O O O Pa O O", "tags": "111001101011111101001001001001000101011101111011100000110100111010100101112111121122211222112212121121212222222112221212121211122212112121121112111111111111111111111111", "positions_angstrom": [[0.909, 6.538, 10.626], [2.819, 0.212, 14.765], [3.847, 6.706, 13.926], [1.158, 9.436, 7.511], [10.282, 9.322, 8.317], [6.77, 5.676, 12.72], [5.54, 4.786, 13.304], [3.871, 9.848, 6.825], [4.189, 5.106, 14.162], [7.702, 5.45, 6.777], [3.725, 0.247, 9.701], [4.188, 7.158, 11.302], [2.069, 8.193, 12.857], [10.053, 2.002, 13.696], [7.318, 9.764, 14.113], [0.366, 4.985, 13.179], [6.388, 6.367, 6.578], [1.742, 4.052, 11.206], [8.786, 3.986, 9.17], [4.925, 8.612, 6.655], [10.241, 4.532, 9.491], [4.45, 1.598, 9.147], [5.206, 7.167, 7.338], [10.256, 1.573, 10.384], [5.641, 7.363, 8.903], [8.546, 9.056, 5.737], [6.824, 10.444, 15.493], [4.771, 2.083, 7.634], [7.656, 3.997, 6.042], [1.144, 5.073, 10.074], [1.164, 9.407, 5.899], [3.706, 4.853, 8.234], [9.131, 0.048, 6.14], [4.717, 5.057, 9.528], [3.899, 6.18, 7.298], [8.184, 3.26, 10.484], [9.299, 10.493, 7.77], [9.417, 4.766, 13.879], [7.732, 0.605, 10.66], [6.922, 7.029, 13.593], [9.624, 7.906, 7.857], [0.744, 0.354, 10.766], [4.942, 1.114, 13.028], [8.736, 1.791, 10.958], [4.661, 9.966, 10.703], [0.422, 7.996, 5.491], [2.25, 0.633, 10.299], [6.531, 6.093, 11.156], [5.24, 6.441, 10.215], [3.931, 3.467, 7.402], [6.352, 2.299, 7.501], [4.395, 0.877, 6.59], [0.125, 0.099, 5.434], [2.744, 9.601, 5.641], [1.016, 2.455, 13.171], [1.575, 3.937, 12.785], [9.46, 7.758, 6.221], [0.562, 10.283, 12.24], [7.792, 2.586, 6.848], [8.871, 6.288, 6.001], [8.575, 3.078, 17.537], [8.19, 4.878, 12.832], [9.28, 5.961, 14.941], [8.246, 1.367, 5.858], [4.202, 0.067, 13.936], [8.867, 2.793, 8.059], [2.946, 4.235, 13.569], [2.251, 5.004, 8.932], [7.91, 5.144, 8.382], [3.611, 7.77, 12.714], [3.472, 9.816, 8.413], [0.111, 9.491, 9.905], [1.765, 5.99, 19.51], [3.036, 7.555, 18.86], [1.418, 9.617, 24.44], [8.273, 9.616, 20.791], [0.692, 10.303, 17.033], [8.158, 0.662, 18.645], [7.736, 6.624, 16.739], [6.66, 6.118, 24.443], [8.632, 2.689, 20.76], [8.347, 7.996, 18.838], [1.732, 7.866, 22.623], [9.475, 9.622, 24.39], [9.472, 6.126, 24.398], [5.382, 0.34, 18.102], [0.266, 6.235, 20.809], [5.513, 0.869, 24.012], [4.262, 4.376, 22.43], [8.104, 6.122, 22.921], [3.024, 9.49, 20.65], [4.787, 4.268, 20.284], [4.262, 0.869, 22.425], [6.988, 4.371, 22.627], [8.012, 7.9, 15.005], [6.987, 0.87, 22.627], [1.352, 7.386, 15.621], [4.218, 6.129, 24.388], [8.228, 6.12, 20.755], [5.614, 2.338, 20.008], [5.516, 4.37, 24.015], [4.344, 0.78, 20.248], [6.986, 7.871, 22.63], [7.096, 6.225, 18.796], [1.736, 0.869, 22.623], [9.515, 0.87, 22.437], [9.474, 2.62, 24.392], [6.661, 9.621, 24.443], [1.733, 4.373, 22.618], [2.85, 9.618, 22.907], [4.219, 9.621, 24.38], [9.406, 0.815, 20.288], [1.816, 9.327, 18.808], [0.27, 0.868, 24.018], [9.514, 4.373, 22.438], [5.512, 7.87, 24.016], [3.165, 2.574, 20.66], [0.27, 4.369, 24.019], [0.521, 7.626, 18.714], [0.268, 7.867, 24.021], [0.264, 9.699, 20.14], [1.417, 6.115, 24.441], [3.426, 4.63, 18.874], [1.417, 2.622, 24.434], [5.665, 6.118, 20.462], [5.598, 9.612, 20.378], [6.917, 9.474, 18.779], [2.853, 6.12, 22.91], [8.102, 9.62, 22.919], [4.22, 2.621, 24.379], [9.536, 4.512, 20.37], [6.661, 2.62, 24.439], [0.921, 2.774, 16.75], [0.195, 1.642, 18.984], [8.105, 2.62, 22.918], [9.65, 7.948, 20.346], [2.852, 2.622, 22.905], [3.171, 6.134, 20.907], [0.877, 4.087, 19.709], [9.515, 7.867, 22.437], [9.633, 8.438, 16.246], [4.506, 7.785, 20.3], [3.768, 0.405, 16.821], [4.262, 7.869, 22.427], [9.679, 1.571, 16.963], [6.19, 4.449, 18.657], [7.386, 1.338, 16.012], [6.284, 10.303, 11.952], [7.103, 9.25, 16.561], [9.112, 5.372, 18.567], [5.174, 10.54, 15.349], [2.83, 0.655, 18.738], [3.201, 6.75, 16.625], [9.731, 8.374, 13.776], [0.214, 8.097, 11.801], [4.272, 5.088, 15.753], [3.825, 2.384, 17.134], [6.492, 2.429, 17.9], [1.478, 5.535, 17.468], [2.139, 2.9, 18.409], [0.803, 9.289, 15.005], [2.948, 9.093, 16.961], [8.911, 1.826, 12.59], [4.464, 9.088, 13.255], [9.481, 3.286, 14.594], [10.002, 6.469, 16.981], [5.731, 7.769, 18.55], [10.15, 0.774, 14.765]]}, "notes_on_the_results": {"known_limit": "Where our DFT code holds a lanthanide's 4f shell in the core, it uses pslibrary's PAW files with an added f projector. That projector was set by agreement with VASP, so a repeat in VASP isn't wholly independent. "}, "run_times": ["melt and quench of 2 cells with the learned potential PET-MAD, 64 runs (168 atoms): 2,068 to 5,717 s each on 4 vCPUs (AMD EPYC, Intel Xeon).", "r²SCAN relaxation in our DFT code, 128 runs (168 atoms): 324 to 1,745 s each on 16 vCPUs (AMD EPYC, Intel Xeon).", "HSE06 single point in our DFT code, 4 runs (168 atoms): 558 to 1,203 s each on 16 vCPUs (AMD EPYC, Intel Xeon)."]}